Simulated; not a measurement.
{"property": "adsorption energy", "adsorbate": "Al2Me6", "adsorbate_name": "trimethylaluminium dimer", "adsorbate_formula": "C6H18Al2", "surface": "bare Cu(111)", "series": ["Adsorption of Al2Me6 on the metals, nitrides and oxides that meet in selective deposition, changing the surface"], "definition": "The energy of the slab with one adsorbate, less those of the relaxed clean slab and the free adsorbate, so that a negative one means binding. It has no zero-point, thermal or spin–orbit term.", "method": "Plane-wave PAW DFT, with a dipole correction and Gaussian smearing of 0.2 eV, extrapolated to none. r²SCAN+rVV10 relaxed the slabs at a cutoff of 570 eV with a shifted 2×2 mesh, and their energies are single points with a shifted 4×4 mesh. rev-vdW-DF2 and vdW-DF2 each relaxed the lowest structure and its references again, with no search of its own (so a looser form may be lower in it) and with the slab scaled to its own lattice, at 510 eV (570 for vdW-DF2). The free adsorbate is in a box, at Γ with 0.01 eV of smearing, relaxed from a conformer that the learned potential OrbMol chose. The DFT code's cutoffs are the middle of a smooth edge, and its single points have its search for lower electronic states. The slab's runs have no spin.", "slab": "The slab was cut from the bulk crystal, with 4 atomic layers. The lowest 2 are held at the bulk's places. Its cell has 64 Cu, and one adsorbate on one side, which is 1.14 per nm².", "search": "The learned potential PET-MAD with D3 and another learned potential proposed poses from 240 starts and 48 further moves. DFT took a few steps in 10 trials, and went on to relax 4. The search was for the whole molecule, and didn't look for its reactions, whose products may lie much lower. Starts were put in contact, so a barrier may lie between the gas and a structure here.", "known_errors": "Against 16 measured energies of NH₃ and small organic molecules on Cu, Ag, Au and Pt, r²SCAN+rVV10 failed our check. It missed them by 0.22 eV on average (31% of their mean), always binding too strongly, and changes between like cases by 0.22 eV (42%). The other methods' errors in the energies were 11% in rev-vdW-DF2, 34% in vdW-DF2 and 55% in RPBE (4 cases). None of those adsorbates had Al. Against the RPA on its own structures, on Cu, Ru, Mo and TiN, r²SCAN+rVV10 bound molecules more strongly by 0.42 eV on average (44%, in 38 cases), and atoms and radicals by 0.45 eV (12%, in 17). rev-vdW-DF2 did so by 21% and 13%. In 70 random cases, two searches that were at least as thorough as this one differed by over 0.05 eV in five (by up to 1.2 eV, or about 50%), and in a sixth only one of them found a minimum with the molecule whole. So a lower structure is missed in a few per cent or more. In 25 cases, 1.3 to 2 times the area moved the energy by 0.02 eV on average (1%), and 0.19 at most. On ten metallic faces two more held layers moved CO's and O's energies by 0.06 eV on average (2%), and by 0.13 at most.", "adsorption_energy_eV": {"r²SCAN+rVV10": -0.75, "rev-vdW-DF2": -0.58, "vdW-DF2": -0.51}, "agreement": "The 3 functionals agree on the sign. They span 0.24 eV, or 32% of r²SCAN+rVV10's value.", "log10_of_the_desorption_rate_per_s": {"about": "Only an estimate, which takes the binding energy for the barrier. Its prefactor of 1e16 per second is assumed, and could be off by two or three powers of ten. Each 0.1 eV of error in the energy is about another, and r²SCAN+rVV10 mostly binds too strongly, so the true rate is probably higher, and may lie outside the range. A reaction may come first.", "150 °C": {"r²SCAN+rVV10": 7, "range_over_the_functionals": [7, 10]}, "300 °C": {"r²SCAN+rVV10": 9, "range_over_the_functionals": [9, 12]}}, "in_r²SCAN+rVV10": {"geometry": {"about": "A bond here is a distance within 0.4 Å of the sum of two covalent radii, or 0.3 Å with H.", "binding": "No atom of it is within bonding distance of the surface, and it has no ordinary hydrogen bond.", "pair_that_comes_nearest_to_a_bond_ang": {"adsorbate H to surface Cu": 2.42}, "height_of_its_lowest_C_over_the_outermost_Cu_ang": 3.04, "largest_move_in_the_slab_but_for_H_ang": {"Cu": 0.03}, "shortest_distance_to_its_periodic_images_ang": 3.47}, "parts_of_the_energy_eV": {"straining_the_slab": 0.01, "straining_the_adsorbate": 0.02, "between_its_periodic_images_without_the_slab": -0.03, "joining_the_two_in_those_shapes": -0.75}, "rVV10's_term_within_the_whole_eV": -0.54, "bader_charges_e": {"net_on_the_adsorbate's_atoms": -0.02}, "dipole_of_the_free_adsorbate_debye": 0.2, "work_function_clean_and_covered_eV": [4.93, 4.14], "d_band_centre_of_the_clean_site_from_the_fermi_level_eV": {"Cu": -2.6}, "other_relaxed_structures": [{"binding": "Its H is near enough to the surface's Cu for a long or partial bond.", "closest_bonds": ["adsorbate H (which had bonds to 1 C) to surface Cu, 2.22 Å"], "energy_from_the_same_zero_eV": -0.72}], "structure": {"about": "In Å, from the slab's nearest atom, with z along the outward normal.", "cell_ang": [[10.07, 0.0, 0.0], [-5.035, 8.721, 0.0], [0.0, 0.0, 30.0]], "adsorbate": ["Al 3.76 0.63 4.32", "C 5.33 0.30 5.42", "H 5.19 -0.53 6.12", "H 6.20 0.06 4.80", "H 5.60 1.18 6.02", "C 3.72 2.10 3.01", "H 3.82 3.10 3.45", "H 2.80 2.10 2.41", "H 4.57 1.98 2.32", "C 2.12 0.84 5.66", "H 1.03 1.01 5.68", "H 2.39 0.38 6.62", "H 2.49 1.87 5.69", "Al 1.54 -0.71 4.32", "C 0.26 0.01 3.01", "H 0.67 0.86 2.45", "H -0.69 0.34 3.45", "H 0.01 -0.78 2.29", "C 1.11 -2.26 5.41", "H 0.93 -3.14 4.78", "H 1.91 -2.53 6.11", "H 0.21 -2.11 6.01", "C 3.36 -1.21 3.35", "H 4.12 -0.82 2.64", "H 2.67 -1.69 2.63", "H 3.84 -2.02 3.90"], "nearest_atoms_of_the_slab": ["Cu 0.00 0.00 0.00", "Cu 3.78 2.18 0.00", "Cu 1.26 2.19 -0.05", "Cu 3.78 -2.18 -0.04", "Cu 6.30 2.18 -0.04", "Cu 5.04 -0.01 -0.04", "Cu -1.26 -2.18 -0.03", "Cu 1.27 -2.19 -0.04", "Cu 2.52 -0.01 -0.06", "Cu 2.52 4.37 -0.03", "Cu 5.04 4.37 -0.03", "Cu -1.26 2.19 -0.03", "Cu -2.52 0.00 -0.03", "Cu 6.29 -2.18 -0.03", "Cu 2.52 -4.36 -0.03"]}}, "as_the_other_functionals_relaxed_it": {"rev-vdW-DF2": {"lattice_longer_by_percent": 1.3, "distance_from_its_H_to_Cu_ang": 2.61}, "vdW-DF2": {"lattice_longer_by_percent": 5.4, "distance_from_its_H_to_Cu_ang": 2.79}}, "orbital_levels_from_the_vacuum_eV": {"about": "An empty level within 1.2 eV of the vacuum is left out.", "r²SCAN+rVV10": {"free_adsorbate": {"highest_filled": -6.46}}}, "runs_below": "They are those on the slab with its adsorbate, and any that ran out of memory. The references' had like inputs, and are left out with their warnings. The first steps were stopped after six on purpose, which the DFT code can call a failure.", "run_times": ["run in the DFT code that needed more memory: 50 s on 8 vCPUs (AMD EPYC).", "relaxations with a learned potential, and not DFT (90 atoms): 32 s on one shared H100.", "search for poses with the learned potential PET-MAD-S 1.6.0 and D3 (90 atoms): 1,360 s on 16 vCPUs (AMD EPYC).", "r²SCAN+rVV10 first steps from several poses in the DFT code, 3 runs (90 atoms): 727 to 1,036 s each on 8 vCPUs (AMD EPYC).", "r²SCAN+rVV10 relaxation, 3 runs (90 atoms): 121 to 433 s each on 8 vCPUs (AMD EPYC).", "r²SCAN+rVV10 single point, 3 runs (90 atoms): 329 to 572 s each on 16 vCPUs (AMD EPYC).", "rev-vdW-DF2 relaxation (90 atoms): 331 s on 8 vCPUs (AMD EPYC).", "rev-vdW-DF2 single point (90 atoms): 106 s on 16 vCPUs (AMD EPYC).", "vdW-DF2 relaxation (90 atoms): 547 s on 8 vCPUs (AMD EPYC).", "vdW-DF2 single point (90 atoms): 169 s on 16 vCPUs (AMD EPYC)."]}